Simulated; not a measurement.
{"formula": "Ba(BF4)(PF6)", "space_group": "P-62m", "property": "refractive index and optical absorption", "method": {"name": "r²SCAN by independent particles, moved to HSE06's gap, without excitons, local fields, phonons or spin–orbit coupling", "program": "dft", "known_error": "In our tests on 54 crystals with direct gaps over 1.2 eV, it missed the refractive index measured below the gap by 3% on average, while Abbe numbers were about a quarter too high, and absorption near the edge was often only half the measured."}, "notes": ["The onsets rest on HSE06's gap, which is too narrow in such halides, and leave out excitons, which lower a real edge and so take back part of that error. In our tests on five, that gap lay from 1.5 eV under the measured edge of absorption to 0.3 above it.", "The remaining notes are on the crystal's structure and ground state.", "The gap of a halide in r²SCAN is typically 25 to 35% too narrow, by our tests."], "structure": {"cell": {"a": 10.409, "c": 6.173}, "sites": [["Ba", "1a", 0, 0, 0], ["Ba", "2d", "1/3", "2/3", 0.5], ["B", "3g", 0.2484, 0, 0.5], ["P", "3f", 0.562, 0, 0], ["F", "3f", 0.4095, 0, 0], ["F", "3f", 0.717, 0, 0], ["F", "6i", 0.1716, 0, 0.3148], ["F", "6k", 0.1263, 0.3899, 0.5], ["F", "12l", 0.1276, 0.6272, 0.186]], "relaxed_in": "r²SCAN", "starting_structure": "a calculated one from the Materials Project"}, "values": {"refractive_index_at_long_wavelengths": 1.36, "electronic_permittivity": 1.85, "refractive_index_at_589_nm": 1.36, "birefringence_at_long_wavelengths": 0.0, "birefringence_at_589_nm": 0.0, "abbe_number": 130, "onset_of_direct_absorption_at_1_per_μm_eV": 10.9, "onset_above_band_gap_eV": 0.88, "onset_of_direct_absorption_at_10_per_μm_eV": 11.55, "direct_absorption_at_589_nm_per_μm": 0, "efficiency_of_an_ideal_solar_cell_0.5_μm_thick_by_direct_absorption_percent": 0.0}, "ground_state": {"method": "r²SCAN", "program": "dft", "energy_above_hull_meV_per_atom": 0, "magnetic_order": "none"}, "notes_on_the_results": {"notes": ["Every transition is moved up by 1.43 eV, which makes the least direct gap 10.01 eV, as in HSE06. That is also its band gap.", "The transition across r²SCAN's least direct gap, at Γ, is forbidden or nearly so: its Kane energy 2|p|²/m is under 0.01 eV. The first transition at that point whose mean Kane energy is 1 eV or more lies 0.84 eV higher.", "Direct absorption that is under 1 per μm, but can still matter in a thick piece, begins at the least direct gap of 10.01 eV.", "The polarisations' onsets lie close together: their spread, from where one reaches 1 per μm to where all do, is 0.08 eV.", "Up to 17 eV, the mean ε₂, smoothed, has peaks of 1.3 at 12.4 eV, 1.2 at 13.5 eV, 1.2 at 15.0 eV and 1.8 at 16.2 eV."]}, "run_times": {"this_property": ["HSE06 single point with band energies (39 atoms, 12 k-points, bands at 3 k-points): 2.6 min on 16 vCPUs (AMD EPYC).", "r²SCAN single point with independent-particle optics, 2 runs (39 atoms, 45 k-points): 70 s (1 k-point for the optics, 120 empty bands) and 21 min (172 empty bands) on 4 vCPUs (AMD EPYC).", "Together these used 2.2 vCPU-hours."]}}